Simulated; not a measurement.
{"formula": "ScTiS3", "space_group": "C2/m", "property": "magnetic ground state among collinear orders", "method": {"name": "r²SCAN", "program": "dft", "known_error": "On metals with no moment on V to Ni or in an f shell in our tests, it told rightly whether a magnet has a net moment or is an antiferromagnet in 4 of 7, gave moments to 7 of 18 that have no magnetic order, and made weak magnets' moments several times too large. Its competing phases and elements may have used any of our builds. Put on one zero, their energies agreed within 0.13 meV per atom in nine of ten, but about one magnetic run in fifty ended in another state."}, "notes": ["The moments are spins alone, and a site's is that within a sphere whose radius is about 0.4 of its atom's shortest bond.", "Without a U, r²SCAN can turn an insulating sulfide or selenide with moments into a metal, as r²SCAN did GaV₄S₈ in our tests, though most such metals had no gap in HSE06 either.", "r²SCAN can give a metal moments that are too large, or that the real one lacks, and can choose the wrong order."], "caution": "Some of these results are doubtful; see the notes after them.", "structure": {"cell": {"a": 6.161, "b": 10.901, "c": 6.162, "beta": 108.99}, "sites": [["Sc", "4g", 0, 0.1638, 0], ["Ti", "4h", 0, 0.3449, 0.5], ["S", "4i", 0.2615, 0, 0.2535], ["S", "8j", 0.2447, 0.1761, 0.7372]], "relaxed_in": "r²SCAN", "starting_structure": "a calculated one from the Alexandria database"}, "values": {"magnetic_order": "antiferromagnetic", "kind_of_order_is_decided_in_this_method": true, "net_moment_μB_per_formula_unit": 0.0, "site_moments_μB": {"Ti": [0.57, -0.57]}, "list_of_orders": [{"order": "the ground state's order (spins opposed in none of the Ti–Ti pairs at 3.36 Å, none at 3.72 Å and half at 6.16 Å)", "energy_meV_per_magnetic_atom": -26}, {"order": "spins opposed in none of the Ti–Ti pairs at 3.36 Å, half at 3.72 Å and half at 6.16 Å", "energy_meV_per_magnetic_atom": -20}, {"order": "spins opposed in none of the Ti–Ti pairs at 3.36 Å, all at 3.72 Å and half at 6.16 Å", "energy_meV_per_magnetic_atom": -17.3}, {"order": "parallel spins", "energy_meV_per_magnetic_atom": 0}, {"order": "spins opposed in all of the Ti–Ti pairs at 3.36 Å, none at 3.72 Å and none at 6.16 Å (0.3 μB on Ti)", "energy_meV_per_magnetic_atom": 18.2}]}, "ground_state": {"method": "r²SCAN", "program": "dft", "energy_above_hull_meV_per_atom": 70}, "notes_on_the_results": {"notes": ["By their coarse meshes of k-points, the list's energies can be several meV off.", "Spins are parallel out to 3.71 Å, and opposed in half of the Ti–Ti pairs at 6.16 Å and in 1/3 at 6.27 Å. The spins form alternating (001) layers, 5.8 Å apart.", "This is the lowest state found from 13 collinear starts. The list's distances and energies, per Ti, are from rougher runs with fewer k-points, on the structure relaxed from parallel spins. With the two compared states relaxed and with the full k-points, this state lies 26 meV per Ti below parallel spins. The list leaves out further states, from +4.6 up."]}}